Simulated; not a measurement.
{"formula": "Be2TeS", "space_group": "I-42d", "property": "point defect", "of": {"defect": "V on Be's site"}, "method": {"name": "HSE06 supercell at one k-point, with the atoms held where r²SCAN left them after a search in PBEsol, and corrected for its size", "program": "VASP 6.6.1, with our DFT code for the band gap and the permittivities, and pydefect 0.10.1 for the correction", "known_error": "Twelve levels of V to Ni in five semiconductors, none an oxide or halide, lay 0.2 eV too near the valence band on average and up to 0.75."}, "notes": ["Charges from +3 to −3 were calculated, in a supercell of 48 atoms whose images lie 9.8 Å apart. There, at one mean-value k-point, away from Γ, VASP relaxed 41 defect structures with PBEsol, and then, with r²SCAN, the best at each charge that the defect held. A relaxation stops, often at its first step in the second functional, once it is predicted to gain under 4 meV more in the first or 8 meV in the second, and that gain is counted. One that runs out of steps may have up to 50 meV left. The size correction (after Kumagai and Oba) uses a static permittivity of 8.0 to 8.1 by axis.", "Where V has a partly filled d or f shell, its levels are less sure, since its structures and spins come from semilocal functionals, and a hybrid too can misplace such a shell.", "Only the nearest neighbours are listed, so longer bonds may be left out.", "The remaining notes are on the crystal's structure and ground state.", "The gap in r²SCAN is typically 20 to 30% too narrow, by our tests.", "With spin–orbit coupling a gap in r²SCAN is usually too narrow, so it needn't be nearer the real one than the gap without."], "caution": "Some of these results are doubtful; see the notes after them.", "structure": {"cell": {"a": 5.266, "c": 10.492}, "sites": [["Be", "8d", 0.2965, 0.25, 0.125], ["Te", "4a", 0, 0, 0], ["S", "4b", 0, 0, 0.5]], "relaxed_in": "r²SCAN", "starting_structure": "a calculated one from the Alexandria database"}, "values": {"host_band_gap_eV": 2.99, "stable_charges": [1, 0, -1], "transition_levels": [{"charges": "+1/0", "above_valence_band_eV": 0.87, "below_conduction_band_eV": 2.13}, {"charges": "0/-1", "above_valence_band_eV": 2.93, "below_conduction_band_eV": 0.06}]}, "ground_state": {"method": "r²SCAN", "program": "our DFT code", "energy_above_hull_meV_per_atom": 72, "magnetic_order": "none"}, "notes_on_the_results": {"notes": ["VASP then ran HSE06 on five of the defect's structures and on the perfect cell, with the atoms held. Those are the states that were stable in r²SCAN or might become so, with any other spin that lay lowest in PBEsol but that neither of the two could hold, and the hybrid hasn't tested any other charge. The valence-band top is the perfect cell's highest level, moved by r²SCAN's step from its k-point to the true top, and the gap of 3.0 eV is HSE06's by our DFT code. These values leave out spin–orbit coupling, which narrows the ground state's gap by 0.12 eV.", "As the Fermi level rises through the gap, the defect's charge goes from +1 to 0, then −1. (+1/0) lies 0.87 eV above the valence-band top and 2.13 eV below the conduction-band bottom. (0/−1) lies 2.93 eV above the valence-band top and 0.06 eV below the conduction-band bottom.", "Counting from the valence-band top, the study from r²SCAN's energies, in the same gap, has (+1/0) at 1.14 eV; (0/−1) at 2.92 eV.", "At a charge of +1, with two unpaired electrons and 88% of the atoms' spin on one V, it has 2 S at 2.33 Å and 2 Te at 2.62 Å, where Be had 2 S at 2.15 Å and 2 Te at 2.43 Å. At a charge of 0, with three unpaired electrons and 93% of the atoms' spin on one V, it has 2 S at 2.36 Å and 2 Te at 2.71 Å, where Be had 2 S at 2.15 Å and 2 Te at 2.43 Å, and lies 0.4 Å off the site. At a charge of −1, with four unpaired electrons and 91% of the atoms' spin on one V, it has 2 S at 2.38 Å and 2 Te at 2.69 to 2.78 Å, where Be had 2 S at 2.15 Å and 2 Te at 2.43 Å, and lies 0.4 Å off the site.", "In HSE06 some of the charge is in a band at a charge of +3, so that state is left out.", "The level (0/−1) lies so near the conduction-band bottom that the charge −1 may not be stable. HSE06 often makes so wide a gap too narrow, by a few tenths of an eV or, in the widest, by over 2 eV, so levels may lie further from one edge or both than is given, and one just inside the true gap may be missed."]}, "run_times": {"this_property": ["Our DFT code, HSE06 single point with band energies (8 atoms, 75 k-points, bands at 1 k-point): 39 s on 16 vCPUs (Intel Xeon).", "Our DFT code, r²SCAN single point with band energies (8 atoms, 147 k-points, bands at 4 k-points): 8 s on 4 vCPUs (Intel Xeon).", "Our DFT code, r²SCAN DFPT Γ-point phonons, permittivity and Born charges with their ground state (8 atoms, 5×5×5 k-mesh, further k-points of its own for the field's response): 18 s on 16 vCPUs (AMD EPYC).", "pydefect, finite-size charge corrections, 47 runs: 2 to 4 s each on 4 vCPUs, summing to 1.9 min.", "Its runs, timed or not, include those on the perfect crystal, and the semilocal search for the defect's structures."]}}